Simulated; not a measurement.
{"formula": "Zn3In2S6", "space_group": "P3m1", "property": "the gap in a hybrid made for molecules, with unscreened exchange at long range", "method": {"name": "a long-range corrected hybrid, starting from the crystal as relaxed in r²SCAN+rVV10", "program": "dft", "settings": {"hybrid": "CAM-B3LYP"}, "run_in": "CAM-B3LYP", "as_run": ["The DFT code calculated the crystal as relaxed in r²SCAN+rVV10, with no atom moved, in CAM-B3LYP, which has 19% exact exchange at short range and 65% at long range, with parameters fitted to molecules."], "in_general": "CAM-B3LYP (Yanai et al., 2004) and LC-ωPBE (Vydrov and Scuseria, 2006) lack a crystal's screening. Spin–orbit coupling and zero-point motion are left out. Allowing for those, in our tests CAM-B3LYP's gaps were 1 to 3 eV too wide in semiconductors and main-group oxides, and LC-ωPBE's 4 to 5, reaching 5 and 7 with partly filled d shells. CAM-B3LYP was within about 1 eV in alkali halides and alkaline-earth fluorides. The DFT code gives the levels and the moments. Our own scripts find the band edges, taking levels between the k-mesh's points from a like hybrid of shorter range."}, "notes": ["The DFT code calculated the crystal as relaxed in r²SCAN+rVV10, with no atom moved, in CAM-B3LYP, which has 19% exact exchange at short range and 65% at long range, with parameters fitted to molecules."], "values": {"band_gap_by_CAM-B3LYP_in_eV": 3.06}, "structure": {"cell": {"a": 3.859, "c": 18.157}, "sites": [["Zn", "1a", 0, 0, 0], ["Zn", "1a", 0, 0, 0.4221], ["Zn", "1b", "1/3", "2/3", 0.5892], ["In", "1b", "1/3", "2/3", 0.1845], ["In", "1c", "2/3", "1/3", 0.7957], ["S", "1a", 0, 0, 0.2401], ["S", "1a", 0, 0, 0.556], ["S", "1a", 0, 0, 0.8764], ["S", "1b", "1/3", "2/3", 0.0461], ["S", "1b", "1/3", "2/3", 0.3847], ["S", "1b", "1/3", "2/3", 0.7232]], "relaxed_in": "r²SCAN+rVV10", "starting_structure": "a calculated one from the Materials Project"}, "notes_on_the_results": {"notes": ["Band gap (CAM-B3LYP): 3.06 eV, direct, at Γ. r²SCAN+rVV10's own gap is 0.32 eV, and direct."]}, "run_times": {"this_calculation": ["CAM-B3LYP single point (11 atoms, 98 k-points): 43 s on 16 vCPUs (AMD EPYC).", "The DFT code, double-range-separated hybrid single point with band energies (11 atoms, 98 k-points, bands at 1 k-point): 62 s on 16 vCPUs (AMD EPYC).", "Together these used 28 vCPU-minutes."]}}